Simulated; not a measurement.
{"formula": "Rb3Sb", "space_group": "P6_3/mmc", "property": "point defect", "of": {"defect": "Rb vacancy", "site": ["Rb", "4f", "1/3", "2/3", 0.5837]}, "method": {"name": "r²SCAN+rVV10 supercell at one k-point, searched from several starting structures in PBEsol, corrected for its size, and set against HSE06's band edges", "program": "VASP 6.6.1, with our DFT code for the band edges and the permittivity, and pydefect 0.10.1 for the correction", "known_error": "This sort of defect wasn't checked systematically, but donors' levels deeper than 0.1 eV were 0.4 eV from measured ones on average, and anion vacancies' 0.6 eV, and localised holes were up to 0.8 eV too deep; formation energies were 0.5 eV off for Schottky and Frenkel pairs, nearly all in halides, and a like calculation of neutral oxygen vacancies was 0.8 eV off."}, "caution": "Some of these results are doubtful; see the notes after them.", "values": {"host_band_gap_eV": 0.65, "stable_charges": [0, -1], "further_charges_may_be_stable": true, "transition_levels": [{"charges": "0/-1", "above_valence_band_eV": 0.43, "below_conduction_band_eV": 0.22, "kind": "hole localised at the defect"}], "formation_energy_with_fermi_level_at_valence_band_top_eV": {"0": 0.65, "-1": 1.08}, "formation_energy_with_fermi_level_in_mid_gap_eV": 0.65, "growth_for_these_energies": {"favours_the_defect": "most", "chemical_potentials_from_elements_at_0_K_eV": {"Rb": -0.41}, "in_equilibrium_with": ["solid Rb₂Sb (structure by analogy)"]}, "opposite_growth": {"chemical_potentials_from_elements_at_0_K_eV": {"Rb": 0.0}, "in_equilibrium_with": ["elemental Rb"], "adds_to_formation_energy_eV": 0.41}, "unpaired_electrons": {"0": 1, "-1": 0}}, "structure": {"cell": {"a": 6.306, "c": 11.124}, "sites": [["Rb", "2b", 0, 0, 0.25], ["Rb", "4f", "1/3", "2/3", 0.5837], ["Sb", "2c", "1/3", "2/3", 0.25]], "relaxed_in": "r²SCAN+rVV10", "starting_structure": "a calculated one from the Materials Project"}, "ground_state": {"method": "r²SCAN+rVV10", "program": "our DFT code", "energy_above_hull_meV_per_atom": 0, "magnetic_order": "none"}, "notes_on_the_results": {"notes": ["Charges from +1 to −1 were calculated, in a supercell of 48 atoms whose images lie 10.9 Å apart. There, at one mean-value k-point, away from Γ, VASP relaxed six defect structures with PBEsol, and then, with r²SCAN+rVV10, the best at each charge that the defect held. A relaxation stops, often at its first step in the second functional, once it is predicted to gain under 4 meV more in the first or 8 meV in the second, and that gain is counted. One that runs out of steps may have up to 50 meV left. The size correction (after Kumagai and Oba) uses a static permittivity of 9.8 to 15.9 by axis. Of two sites it is on the one that is lowest at a charge of −1, by 0.25 eV in PBEsol. Its other charges were started only there, and on another site its levels may differ.", "Aligned by the mean electrostatic potential, HSE06's valence-band top lies 0.20 eV below r²SCAN+rVV10's, and its conduction-band bottom 0.05 eV above r²SCAN+rVV10's, whose gap is 0.40 eV with the supercell's settings. These values leave out spin–orbit coupling, which narrows the ground state's gap by 0.03 eV. Unless it is said below, a deep level stays put while those edges move, so its depth changes by that edge's shift.", "At the level (0/−1) the hole is localised on and around one Sb (one with 10 Rb neighbours). Its energy is taken from the orbital that it empties, in the distorted cell with that orbital filled, since r²SCAN would spread it out, and moves with the valence-band top from r²SCAN to HSE06. In our tests holes that spread this far over their neighbours came out 0.2 to 0.3 eV too deep in a cell of the usual size. It isn't known whether the defect can turn positive, since no starting structure put a second hole into the first one's distortion.", "At a charge of −1, its 7 nearest Rb (at first 3.70 to 4.09 Å away) move about 0.35 Å inwards, and its 4 nearest Sb (at first 3.71 to 4.08 Å away) move about 0.2 Å outwards. At a charge of 0 the defect has the localised hole. 36% of its orbital is on one Sb, with 33% in all on two more Sb, up to 6.1 Å away. The first Sb's 10 bonds to Rb, of 3.62 to 4.12 Å, change by between −0.04 and +0.16 Å.", "The following capture's numbers are only for information, and aren't settled, since the carrier is loosely trapped, and in GaN such a one's emission came out 0.8 eV too low. At a charge of 0 the defect can capture an electron from the conduction-band bottom, which frees 0.22 eV. The atoms then move, by 6.5 amu^½ Å in mass-weighted distance, and give 0.19 eV to phonons, so the emission peaks at 0.03 eV. Of that relaxation, 0.07 eV is the correction for the cell's size, mostly for the ions' polarisation beyond it. The motion and its forces are only those within the cell. By the forces that set off that motion, the phonons' mean energy is 10 meV, and so the Huang–Rhys factor is 19. That makes the band 0.10 eV wide at half its height in the cold, and 0.23 eV at 300 K. The two states' parabolas cross 0.00 eV up, which is the classical barrier to capture without light. Any error in HSE06's gap passes into these energies.", "Another form of this crystal is 3 meV per atom lower, so this one may be unstable to a distortion that this supercell can't hold.", "The remaining notes are on the crystal's structure and ground state.", "In r²SCAN+rVV10, a gap as narrow as this crystal's is often half the real one, or less."]}, "run_times": {"this_property": ["Our DFT code, r²SCAN single point, 2 runs (8 atoms): 7 s (32 k-points) and 16 s (144 k-points) on 4 vCPUs (AMD EPYC).", "Our DFT code, r²SCAN single point with band energies, 2 runs (8 atoms, 75 k-points): 15 s (bands at 39 k-points) and 23 s (bands at 56 k-points) on 4 vCPUs (AMD EPYC).", "Our DFT code, HSE06 single point with band energies (8 atoms, 75 k-points, bands at 3 k-points): 1.8 min on 16 vCPUs (AMD EPYC).", "Our DFT code, r²SCAN single point with band energies (8 atoms, 75 k-points, bands at 4 k-points): 8 s on 4 vCPUs (AMD EPYC).", "Our DFT code, r²SCAN DFPT Γ-point phonons, permittivity and Born charges with their ground state (8 atoms, 144 k-points, further k-points of its own for the field's response): 70 s on 16 vCPUs (AMD EPYC).", "Our DFT code, r²SCAN DFPT Γ-point phonons with their ground state (8 atoms, 600 k-points): 84 s on 16 vCPUs (AMD EPYC).", "pydefect, finite-size charge corrections, 14 runs: 2 to 5 s each on 4 vCPUs, summing to 34 s.", "Its runs, timed or not, include those on the perfect crystal, and any on an element, but not those behind its hull of competing phases."]}}